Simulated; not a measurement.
{"molecule": "RuOF", "what": "How fluorooxoruthenium ionises, takes up an electron and breaks into ions, in the gas", "formula": "FORu", "about": "Each species is calculated as one molecule in vacuum, in its lowest form found. Molecules are chosen to fill series, and some have never been made.", "series": ["The ions of MOF, in the gas", "The ions of Ru(O)X, in the gas", "The ions of RuOₙF, in the gas", "The ions of RuOFₙ, in the gas", "Ions by the loss of O from MOF, in the gas", "Ions by the loss of O from Ru(O)X, in the gas", "Ions by the loss of O from RuOₙF, in the gas", "Ions by the loss of O from RuOFₙ, in the gas", "Ions by the loss of F from MOF, in the gas", "Ions by the loss of X from Ru(O)X, in the gas", "Ions by the loss of F from RuOₙF, in the gas", "Ions by the loss of F from RuOFₙ, in the gas"], "method": {"program": "PySCF 2.15.1, with density fitting. Our own code converges most of its orbitals, by direct minimisation, moves the atoms, and does some of its sums in a faster order.", "structures": "Relaxed in ωB97X-D3(BJ) and def2-TZVP (def2-SVP on C and H past 12 atoms), with core potentials beyond Kr, and with diffuse s and p functions for an anion. Differences of its forces gave the harmonic vibrations. Hirshfeld's charges and spins rest on spherical, spin-restricted Hartree–Fock atoms in their ground configurations, with fractional fillings.", "search": "A neutral's shapes, conformers and spins were searched with the learned potential OrbMol-v2, and then with DFT. Each ion was relaxed in its likely spins, first in def2-SVP, from the neutral's structure, from forms that the potential proposed and, with up to 8 atoms, from stretched and bent ones. It's the lowest form that any start reached, even if its bonds changed. Other isomers weren't searched for, and may lie lower.", "energies": "Differences of single points on those structures, with all electrons and scalar relativity (X2C), in x2c-TZVPPall with diffuse s, p and d functions (on H, x2c-TZVPall with a diffuse s). Each electronic state is the lowest found in ωB97X-D3(BJ), and the other methods start from it. Open shells are unrestricted, and so is a singlet where that was found to lower it. The main method is ωB97M-V, whose VV10 term is added after convergence, and B2GP-PLYP is a double hybrid. Each species has the spin that is lowest in ωB97M-V, unless all three other functionals put another lower. PBE0, and r²SCAN more so, tend to spread a hole or an extra electron too widely, which makes such ions too stable. An anion counts only if it holds its electron, in ωB97M-V and at its own structure, since the energy of one that doesn't depends on the basis.", "CCSD(T)": "On BHandHLYP's determinant of the same state, in x2c-QZVPPall with diffuse s to f functions (on H, x2c-TZVPPall with diffuse s and p). The empty orbitals are cut to the natural ones with fillings over about 10⁻⁴, and MP2 adds the rest. The valence is correlated, with the outer core of groups 1 to 12 and the filled d shell of groups 13 and 14. It isn't extrapolated to a complete basis.", "shared_terms": "Every method's value includes the same spin–orbit shift, from two-component X2C with Boettger's screening, in a split-valence basis, with 30% exact and 70% non-collinear Slater exchange, whose spin part is scaled where a transition metal's spin would otherwise change. In tests that scaling itself lowered a state by up to 0.14 eV (2% of an ionisation energy), and which states had it isn't recorded. The shift can also miss much of a degenerate level's lowering, which matters most in small radicals of heavy metals. Adiabatic values and thresholds are for 0 K, with the same unscaled zero-point energies. Vertical ones have none. An affinity is positive where the anion lies below the neutral.", "neutrals_whose_search_was_refined_in_PBE0-D3(BJ)_in_dft": ["RuF", "RuO"]}, "checks_against_measurements": ["On 24 measured vertical ionisation energies of transition metals' compounds (d⁰ and d¹⁰ halides and oxides, metallocenes and two carbonyls), ωB97M-V is off by a mean of 0.22 eV (2.3%), which passes the limit of 5% that was set beforehand, as do its trends. It had no case like this one, so this counts as unchecked.", "On 23 measured adiabatic ionisation energies of transition metals' compounds (small oxides, carbonyls, Cp compounds and three monofluorides), ωB97M-V is off by a mean of 0.22 eV (2.9%), which passes the limit of 5% that was set beforehand, as do its trends. It had no case like this one, so this counts as unchecked.", "On 36 measured adiabatic electron affinities of transition metals' compounds (mostly oxides and carbonyls, with only two halides), ωB97M-V is off by a mean of 0.20 eV (9.8%), which passes the limit of 12% that was set beforehand, as do its trends. It had no case like this one, so this counts as unchecked.", "On 14 measured vertical detachment energies (two thirds of them of metal halides' closed-shell anions), ωB97M-V is off by a mean of 0.13 eV (2.7%), but that is too few to judge. It gave no value for 1 more. Its mean signed error is -2.0%, and its largest is 0.22 eV. Its differences between related molecules are 17% off, and 5 of the 5 that are clearly not zero have the right sign. The other methods' mean errors are PBE0-D3(BJ) 11.1% on 14, r²SCAN-D4 15.0% on 14, B2GP-PLYP-D3(BJ) 5.4% on 14, CCSD(T) 1.2% on 14.", "On 16 measured thresholds of dissociative ionisation (of halomethanes, three hydrides and three carbonyls), ωB97M-V is off by a mean of 0.25 eV (2.1%), which passes the limit of 3% that was set beforehand, as do its trends. It had no case like this one, so this counts as unchecked.", "Vertical affinities and the other thresholds have no check of their own."], "check_of_the_search": "120 of these molecules, of up to 25 atoms, were drawn at random and calculated again from other starts, with twice the search. Of 63 main-group ones, 59 kept their ionisation energies and adiabatic affinity within 0.05 eV (about 0.5% of an ionisation energy), and in 1 a value changed by over 0.2 eV or only one search found the ion. Of 57 with a transition metal, 54 kept their ionisation energies and adiabatic affinity within 0.05 eV (about 0.5% of an ionisation energy), and in none a value changed by over 0.2 eV or only one search found the ion.", "check_in_a_second_code": "Psi4 1.11 repeated ωB97M-V's single points for 56 small molecules drawn at random, from its own first guess and with no search for the electronic state. Of 99 adiabatic ionisation energies and affinities, 88 agree within 0.02 eV (about 0.2% of an ionisation energy, or 1% of an affinity), and 9 differ by over 0.1 eV. In 8 of those Psi4's total energies are the higher, as they would be if it stopped in a higher state. The median difference is 0.3 meV. ", "doubts": ["Some of these results are doubtful; see the notes after them."], "ionisation": {"vertical_ionisation_energy": {"eV": {"ωB97M-V": 9.25, "PBE0-D3(BJ)": 9.29, "r²SCAN-D4": 9.25, "B2GP-PLYP-D3(BJ)": 8.88, "CCSD(T)": 9.12}, "agreement": "They agree on its sign, and span 0.41 eV (4% of ωB97M-V's).", "of_which_eV": {"spin–orbit": 0.02}}, "adiabatic_ionisation_energy": {"eV": {"ωB97M-V": 9.12, "PBE0-D3(BJ)": 9.16, "r²SCAN-D4": 9.21, "B2GP-PLYP-D3(BJ)": 8.93, "CCSD(T)": 9.13}, "agreement": "They agree on its sign, and span 0.28 eV (3% of ωB97M-V's).", "of_which_eV": {"zero-point": 0.02, "spin–orbit": 0.02}}, "the_ion's_relaxation_from_the_neutral's_structure_in_ωB97M-V_eV": -0.15, "the_orbital_that_is_emptied_in_ωB97M-V": {"percent_on": {"Ru 4d": 40, "Ru 5s": 35, "O 2p": 18, "beyond the free atoms' filled and partly filled shells": 5}, "rms_radius_Å": 1.5, "without_that_electron_it_is_a": "singlet"}}, "attachment": {"vertical_electron_affinity": {"eV": {"ωB97M-V": 1.82, "PBE0-D3(BJ)": 1.81, "r²SCAN-D4": 1.86, "B2GP-PLYP-D3(BJ)": 1.94, "CCSD(T)": 2.02}, "agreement": "They agree on its sign, and span 0.21 eV (12% of ωB97M-V's).", "of_which_eV": {"spin–orbit": 0.01}}, "adiabatic_electron_affinity": {"eV": {"ωB97M-V": 1.93, "PBE0-D3(BJ)": 2.14, "r²SCAN-D4": 2.15, "B2GP-PLYP-D3(BJ)": 1.88, "CCSD(T)": 1.89}, "agreement": "They agree on its sign, and span 0.27 eV (14% of ωB97M-V's).", "of_which_eV": {"zero-point": 0.02, "spin–orbit": 0.01}}, "anion's_vertical_detachment_energy": {"eV": {"ωB97M-V": 2.8, "PBE0-D3(BJ)": 2.78, "r²SCAN-D4": 2.66, "B2GP-PLYP-D3(BJ)": 3.34, "CCSD(T)": 2.73}, "agreement": "They agree on its sign, and span 0.68 eV (24% of ωB97M-V's).", "of_which_eV": {"spin–orbit": -0.02}}, "the_ion's_relaxation_from_the_neutral's_structure_in_ωB97M-V_eV": -0.08, "the_extra_electron's_orbital_in_the_relaxed_anion_in_ωB97M-V": {"percent_on": {"O 2p": 59, "Ru 4d": 34}, "rms_radius_Å": 1.4, "without_that_electron_it_is_a": "quartet"}}, "breaking": {"a_threshold_is": "The least energy that an electron has to bring, for two parts at rest in their lowest forms. An ion can appear later than that, since no barrier or rate of breaking is calculated, and attachment happens only at the molecule's resonances, which aren't calculated either. A negative threshold means that the step gives out energy. To break a bond into neutrals or an ion pair, an electron usually has to excite the molecule first, which can take several eV more than the energy given. Only the breaks that are listed were calculated, and another, such as one within a ligand or the loss of H2 or HX, may need less.", "breaks": [{"parts": [{"species": "RuF", "name": "ruthenium monofluoride", "spins": {"RuF": "quartet", "RuF⁺": "quintet", "RuF⁻": "quintet"}, "in_ωB97M-V_eV": {"adiabatic ionisation energy": 8.32, "adiabatic electron affinity": 1.13}}, {"species": "O", "name": "oxygen atom", "spins": {"O": "triplet", "O⁺": "quartet", "O⁻": "doublet"}, "in_ωB97M-V_eV": {"adiabatic ionisation energy": 13.79, "adiabatic electron affinity": 1.47}}], "thresholds": [{"bond dissociation energy at 0 K": "RuOF → RuF + O", "eV": {"ωB97M-V": 4.9, "PBE0-D3(BJ)": 4.89, "r²SCAN-D4": 5.36, "B2GP-PLYP-D3(BJ)": 5.35, "CCSD(T)": 5.41}, "agreement": "They agree on its sign, and span 0.52 eV (11% of ωB97M-V's).", "of_which_eV": {"zero-point": -0.09, "spin–orbit": -0.18}}, {"dissociative ionisation": "e⁻ + RuOF → RuF⁺ + O + 2 e⁻", "eV": {"ωB97M-V": 13.21, "PBE0-D3(BJ)": 13.1, "r²SCAN-D4": 13.52, "B2GP-PLYP-D3(BJ)": 13.56, "CCSD(T)": 13.55}, "agreement": "They agree on its sign, and span 0.46 eV (3% of ωB97M-V's).", "of_which_eV": {"zero-point": -0.08, "spin–orbit": -0.01}, "dissociation_energy_of_RuOF⁺_into_these_in_ωB97M-V_eV": 4.09}, {"dissociative ionisation": "e⁻ + RuOF → RuF + O⁺ + 2 e⁻", "eV": {"ωB97M-V": 18.69, "PBE0-D3(BJ)": 18.72, "r²SCAN-D4": 19.05, "B2GP-PLYP-D3(BJ)": 19.0, "CCSD(T)": 18.92}, "agreement": "They agree on its sign, and span 0.36 eV (2% of ωB97M-V's).", "of_which_eV": {"zero-point": -0.09, "spin–orbit": -0.18}, "dissociation_energy_of_RuOF⁺_into_these_in_ωB97M-V_eV": 9.56}, {"dissociative attachment": "e⁻ + RuOF → RuF⁻ + O", "eV": {"ωB97M-V": 3.77, "PBE0-D3(BJ)": 3.64, "r²SCAN-D4": 3.91, "B2GP-PLYP-D3(BJ)": 4.03, "CCSD(T)": 3.85}, "agreement": "They agree on its sign, and span 0.39 eV (10% of ωB97M-V's).", "of_which_eV": {"zero-point": -0.09, "spin–orbit": -0.02}, "dissociation_energy_of_RuOF⁻_into_these_in_ωB97M-V_eV": 5.71}, {"dissociative attachment": "e⁻ + RuOF → RuF + O⁻", "eV": {"ωB97M-V": 3.43, "PBE0-D3(BJ)": 3.52, "r²SCAN-D4": 3.87, "B2GP-PLYP-D3(BJ)": 3.98, "CCSD(T)": 4.02}, "agreement": "They agree on its sign, and span 0.59 eV (17% of ωB97M-V's).", "of_which_eV": {"zero-point": -0.09, "spin–orbit": -0.18}, "dissociation_energy_of_RuOF⁻_into_these_in_ωB97M-V_eV": 5.36}, {"ion pair": "e⁻ + RuOF → RuF⁺ + O⁻ + e⁻", "eV": {"ωB97M-V": 11.74, "PBE0-D3(BJ)": 11.73, "r²SCAN-D4": 12.03, "B2GP-PLYP-D3(BJ)": 12.18, "CCSD(T)": 12.16}, "agreement": "They agree on its sign, and span 0.45 eV (4% of ωB97M-V's).", "of_which_eV": {"zero-point": -0.08, "spin–orbit": -0.01}}]}, {"parts": [{"species": "RuO", "name": "ruthenium monoxide", "spins": {"RuO": "quintet", "RuO⁺": "doublet", "RuO⁻": "quartet"}, "in_ωB97M-V_eV": {"adiabatic ionisation energy": 8.33, "adiabatic electron affinity": 1.32}}, {"species": "F", "name": "fluorine atom", "spins": {"F": "doublet", "F⁺": "triplet", "F⁻": "singlet"}, "in_ωB97M-V_eV": {"adiabatic ionisation energy": 17.43, "adiabatic electron affinity": 3.34}}], "thresholds": [{"bond dissociation energy at 0 K": "RuOF → RuO + F", "eV": {"ωB97M-V": 4.8, "PBE0-D3(BJ)": 4.41, "r²SCAN-D4": 4.5, "B2GP-PLYP-D3(BJ)": 4.66, "CCSD(T)": 4.84}, "agreement": "They agree on its sign, and span 0.43 eV (9% of ωB97M-V's).", "of_which_eV": {"zero-point": -0.06, "spin–orbit": -0.01}}, {"dissociative ionisation": "e⁻ + RuOF → RuO⁺ + F + 2 e⁻", "eV": {"ωB97M-V": 13.13, "PBE0-D3(BJ)": 13.22, "r²SCAN-D4": 13.64, "B2GP-PLYP-D3(BJ)": 13.1, "CCSD(T)": 13.37}, "agreement": "They agree on its sign, and span 0.54 eV (4% of ωB97M-V's).", "of_which_eV": {"zero-point": -0.05, "spin–orbit": -0.08}, "dissociation_energy_of_RuOF⁺_into_these_in_ωB97M-V_eV": 4.01}, {"dissociative ionisation": "e⁻ + RuOF → RuO + F⁺ + 2 e⁻", "eV": {"ωB97M-V": 22.23, "PBE0-D3(BJ)": 21.84, "r²SCAN-D4": 22.02, "B2GP-PLYP-D3(BJ)": 22.03, "CCSD(T)": 22.16}, "agreement": "They agree on its sign, and span 0.39 eV (2% of ωB97M-V's).", "of_which_eV": {"zero-point": -0.06, "spin–orbit": -0.01}, "dissociation_energy_of_RuOF⁺_into_these_in_ωB97M-V_eV": 13.1}, {"dissociative attachment": "e⁻ + RuOF → RuO⁻ + F", "eV": {"ωB97M-V": 3.48, "PBE0-D3(BJ)": 3.23, "r²SCAN-D4": 3.23, "B2GP-PLYP-D3(BJ)": 3.49, "CCSD(T)": 3.39}, "agreement": "They agree on its sign, and span 0.26 eV (7% of ωB97M-V's).", "of_which_eV": {"zero-point": -0.06, "spin–orbit": -0.02}, "dissociation_energy_of_RuOF⁻_into_these_in_ωB97M-V_eV": 5.42}, {"dissociative attachment": "e⁻ + RuOF → RuO + F⁻", "eV": {"ωB97M-V": 1.46, "PBE0-D3(BJ)": 1.19, "r²SCAN-D4": 1.21, "B2GP-PLYP-D3(BJ)": 1.31, "CCSD(T)": 1.5}, "agreement": "They agree on its sign, and span 0.31 eV (21% of ωB97M-V's).", "of_which_eV": {"zero-point": -0.06, "spin–orbit": -0.01}, "dissociation_energy_of_RuOF⁻_into_these_in_ωB97M-V_eV": 3.4}, {"ion pair": "e⁻ + RuOF → RuO⁺ + F⁻ + e⁻", "eV": {"ωB97M-V": 9.79, "PBE0-D3(BJ)": 10.0, "r²SCAN-D4": 10.35, "B2GP-PLYP-D3(BJ)": 9.75, "CCSD(T)": 10.02}, "agreement": "They agree on its sign, and span 0.60 eV (6% of ωB97M-V's).", "of_which_eV": {"zero-point": -0.05, "spin–orbit": -0.08}}]}], "notes": ["In ωB97M-V the lowest dissociative ionisation here is e⁻ + RuOF → RuO⁺ + F + 2 e⁻, at 13.13 eV. Another is lower in PBE0-D3(BJ) and r²SCAN-D4.", "In ωB97M-V the lowest dissociative attachment here is e⁻ + RuOF → RuO + F⁻, at 1.46 eV. It's the lowest in the other methods too."]}, "structures": [{"species": "RuOF", "spin": "doublet", "⟨S²⟩_in_ωB97M-V": 0.76, "spins_relaxed": ["doublet", "quartet", "sextet"], "electronic_energies_of_other_low_spins_over_this_one_eV": {"quartet": {"ωB97M-V": 0.33, "PBE0-D3(BJ)": 0.09, "r²SCAN-D4": -0.03, "B2GP-PLYP-D3(BJ)": 0.31}}, "starts_relaxed": {"by the learned potential": 22, "by DFT": 15}, "in_ωB97X-D3(BJ)": {"parts": [{"part": "Ru", "count": 1, "Hirshfeld_charge_e": 0.53, "Hirshfeld_spin": 0.86}, {"part": "O", "count": 1, "distances_Å": {"Ru–O": 1.609}, "Hirshfeld_charge_e": -0.24, "Hirshfeld_spin": 0.13}, {"part": "F", "count": 1, "distances_Å": {"Ru–F": 1.838}, "Hirshfeld_charge_e": -0.29, "Hirshfeld_spin": 0.01}], "angles_degrees": {"F–Ru–O": [159]}, "zero_point_energy_eV": 0.119, "harmonic_wavenumbers_cm⁻¹": "148 655 1123", "atoms_Å": "Ru 0.000 0.000 0.000; O -0.726 -1.422 -0.202; F 1.238 1.224 0.589"}}, {"species": "RuOF⁺", "spin": "singlet", "spins_relaxed": ["singlet", "triplet", "quintet"], "starts_relaxed": {"by the learned potential": 60, "by DFT": 18}, "in_ωB97X-D3(BJ)": {"parts": [{"part": "Ru", "count": 1, "Hirshfeld_charge_e": 1.17}, {"part": "O", "count": 1, "distances_Å": {"Ru–O": 1.56}, "Hirshfeld_charge_e": -0.02}, {"part": "F", "count": 1, "distances_Å": {"Ru–F": 1.775}, "Hirshfeld_charge_e": -0.14}], "angles_degrees": {"F–Ru–O": [157]}, "zero_point_energy_eV": 0.136, "harmonic_wavenumbers_cm⁻¹": "177 785 1232", "atoms_Å": "Ru 0.000 0.000 0.000; O 0.738 -1.371 -0.104; F -1.062 1.326 -0.515"}}, {"species": "RuOF⁻", "spin": "quintet", "⟨S²⟩_in_ωB97M-V": 6.01, "spins_relaxed": ["singlet", "triplet", "quintet"], "electronic_energies_of_other_low_spins_over_this_one_eV": {"singlet": {"ωB97M-V": -0.02, "PBE0-D3(BJ)": 0.18, "r²SCAN-D4": 0.08, "B2GP-PLYP-D3(BJ)": 0.02, "note": "This is a mixture of spins (⟨S²⟩ is 0.43 in ωB97M-V), so the pure singlet's gap may differ much."}, "triplet": {"ωB97M-V": 0.06, "PBE0-D3(BJ)": 0.26, "r²SCAN-D4": 0.26, "B2GP-PLYP-D3(BJ)": 0.12}}, "starts_relaxed": {"by the learned potential": 64, "by DFT": 24}, "in_ωB97X-D3(BJ)": {"parts": [{"part": "Ru", "count": 1, "Hirshfeld_charge_e": 0.13, "Hirshfeld_spin": 3.31}, {"part": "O", "count": 1, "distances_Å": {"Ru–O": 1.759}, "Hirshfeld_charge_e": -0.61, "Hirshfeld_spin": 0.59}, {"part": "F", "count": 1, "distances_Å": {"Ru–F": 2.038}, "Hirshfeld_charge_e": -0.51, "Hirshfeld_spin": 0.1}], "angles_degrees": {"F–Ru–O": [180]}, "zero_point_energy_eV": 0.096, "harmonic_wavenumbers_cm⁻¹": "126 127 456 848", "atoms_Å": "Ru 0.000 0.000 0.000; O -0.980 -1.412 -0.375; F 1.137 1.635 0.435"}}], "notes_on_the_results": {"doubts": ["ωB97M-V is 0.59 eV from CCSD(T) for e⁻ + RuOF → RuF + O⁻ (and over 0.35 eV for 2 more thresholds), so the main value is unsure.", "CCSD(T) is unsure, since its triples move it by 1.00 eV for e⁻ + RuOF → RuF + O⁺ + 2 e⁻ (and over 0.6 eV for 5 more thresholds).", "The methods disagree on the spin of RuOF: the quartet is lower in r²SCAN-D4, by up to 0.03 eV. The relaxed RuOF is taken as the doublet in every method.", "In the reference determinant of B2GP-PLYP-D3(BJ), RuOF is a mixture of spins (⟨S²⟩ is 0.97, against 0.75 for a pure doublet), which makes B2GP-PLYP-D3(BJ) less sure.", "The methods disagree on the spin of RuOF⁻: the singlet is lower in ωB97M-V, by up to 0.02 eV. The relaxed RuOF⁻ is taken as the quintet in every method.", "The triplet of RuOF⁻ lies too close to its quintet to be sure of its spin.", "The methods disagree on the spin of RuOF⁻: in CCSD(T) the singlet, at the neutral's structure, is 0.15 eV below the relaxed quintet that is given, in electronic energy.", "The methods disagree on the spin of RuO⁺: the quartet is lower in PBE0-D3(BJ) and r²SCAN-D4, by up to 0.39 eV. The relaxed RuO⁺ is taken as the doublet in every method.", "In the reference determinant of CCSD(T), RuO⁺ is a mixture of spins (⟨S²⟩ is 1.04, against 0.75 for a pure doublet), which makes CCSD(T) less sure.", "In the reference determinant of B2GP-PLYP-D3(BJ), RuO⁻ is a mixture of spins (⟨S²⟩ is 4.10, against 3.75 for a pure quartet), which makes B2GP-PLYP-D3(BJ) less sure.", "In the reference determinant of CCSD(T), RuOF at the anion's structure is a mixture of spins (⟨S²⟩ is 4.29, against 3.75 for a pure quartet), which makes CCSD(T) and B2GP-PLYP-D3(BJ) less sure.", "In CCSD(T) the vertical affinity is above the adiabatic one, by up to 0.15 eV in electronic energy, which a method's own lowest structures and states couldn't give. These are single points on ωB97X-D3(BJ)'s, so at least one of the two values is poor there."]}, "run_times": ["search over shapes, conformers and spins, with the learned potential OrbMol-v2 (3 atoms): 17 s on 4 vCPUs (AMD EPYC).", "ωB97X-D3(BJ) relaxations of a neutral species, with its vibrations, and its single points in four functionals and with spin–orbit coupling, and its ions at that structure, its Hartree–Fock orbitals and its dipole in small fields, in PySCF, 5 runs (1 to 3 atoms): 14 to 580 s each on 4 vCPUs (AMD EPYC).", "CCSD(T) in a quadruple-zeta basis, in PySCF, 12 runs (2 to 3 atoms): 39 to 384 s each on 8 vCPUs (AMD EPYC, Intel Xeon).", "search over the ions' shapes, conformers and spins, with the learned potential OrbMol-v2 (3 atoms): 35 s on 4 vCPUs (AMD EPYC).", "ωB97X-D3(BJ) relaxations of a cation, with its vibrations, and its single points in four functionals and with spin–orbit coupling, in PySCF, 5 runs (1 to 3 atoms): 7 to 303 s each on 4 vCPUs (AMD EPYC).", "ωB97X-D3(BJ) relaxations of an anion, with its vibrations, and its single points in four functionals and with spin–orbit coupling, in PySCF, 5 runs (1 to 3 atoms): 10 to 684 s each on 4 vCPUs (AMD EPYC).", "CCSD(T) in a quadruple-zeta basis, in PySCF, 6 runs (1 atoms): 5 to 10 s each on 4 vCPUs (AMD EPYC)."]}